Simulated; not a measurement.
{"formula": "LaYNi3", "space_group": "Cmcm", "property": "magnetic ground state among collinear orders", "method": {"name": "r²SCAN", "program": "dft", "known_error": "On metals of V to Ni other than oxides and halides in our tests, it told rightly whether a magnet has a net moment or is an antiferromagnet in 82 of 96, made strong magnets' net moments 14% too large on average, and gave moments to 13 of 22 that have no magnetic order. Its competing phases and elements may have used any of our builds. Put on one zero, their energies agreed within 0.13 meV per atom in nine of ten, but about one magnetic run in fifty ended in another state."}, "notes": ["The moments are spins alone, and a site's is that within a sphere whose radius is about 0.4 of its atom's shortest bond.", "A label such as Ni1 counts that element's sites, in the structure's order.", "Plain r²SCAN's moments in the antiferromagnetic metals that we tested were about right where the measured ones are large, but 1 to 2 μB too high where those are about 2 μB or less. Plain r²SCAN also gives moments, small or large, to many metals that have no magnetic order."], "caution": "Some of these results are doubtful; see the notes after them.", "structure": {"cell": {"a": 3.997, "b": 24.258, "c": 4.01}, "sites": [["La", "4c", 0, 0.0721, 0.25], ["Y", "4c", 0, 0.7954, 0.25], ["Ni", "4c", 0, 0.3773, 0.25], ["Ni", "4c", 0, 0.4744, 0.25], ["Ni", "4c", 0, 0.6753, 0.25]], "relaxed_in": "r²SCAN", "starting_structure": "a calculated one from the Alexandria database"}, "values": {"magnetic_order": "antiferromagnetic", "kind_of_order_is_decided_in_this_method": false, "net_moment_μB_per_formula_unit": 0.0, "site_moments_μB": {"Ni1": [0.19, -0.19], "Ni2": [0.29, -0.29], "Ni3": [0.12, -0.12]}, "list_of_orders": [{"order": "the ground state's order (spins opposed in none of the Ni1–Ni1 pairs at 3.99 Å and all at 4.01 Å)", "energy_meV_per_magnetic_atom": -0.5}, {"order": "no moments", "energy_meV_per_magnetic_atom": 0}]}, "ground_state": {"method": "r²SCAN", "program": "dft", "energy_above_hull_meV_per_atom": 23}, "notes_on_the_results": {"notes": ["By their coarse meshes of k-points, the list's energies can be several meV off.", "The magnetic order is undecided, since the lowest states are too close to rank with confidence. The values are for one of them. Spins are parallel out to 2.36 Å, and opposed in half of the Ni1–Ni1 pairs at 4.00 Å and in half of the Ni2–Ni2 pairs at 4.00 Å. The spins form alternating (110) layers, 3.9 Å apart. Only some starts reach its moments, and DFT often gives such a metal moments that the real one lacks, so this one's may not be real.", "This is the lowest state found from 19 collinear starts. The list's distances and energies, per magnetic atom, are from rougher runs with fewer k-points, on the structure relaxed from parallel spins. With the two compared states relaxed and with the full k-points, this state lies 0.4 meV per magnetic atom below the state without moments. The atoms that count as magnetic here are 2/3 of the Ni."]}}